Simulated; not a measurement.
{"formula": "BaHfF6", "space_group": "Cmme", "property": "vacancy", "of": {"defect": "Hf vacancy", "charge": 0}, "method": {"name": "r²SCAN supercell, relaxed in a fixed cell", "program": "dft", "known_error": "In 25 pure metals the vacancy's energy was 0.3 eV from the measured one on average and up to 1.1 eV off, and five vacancies other than O's in compounds with a gap were 0.2 to 1.1 eV too low; no alloy or metallic compound was checked, and of magnetic compounds only two oxides, whose O vacancies were 0.3 and 0.9 eV too high."}, "notes": ["It is in a supercell of 96 atoms that repeats every 10.9 Å.", "In the compound the chemical potential of Hf is at most its element's, and wherever it is lower, the vacancy costs less by as much.", "Only the neutral defect was calculated, though in a crystal with a gap a charged one may cost less.", "The values leave out spin–orbit coupling.", "The remaining notes are on the crystal's structure and ground state.", "The gap of a halide in r²SCAN is typically 25 to 35% too narrow, by our tests.", "With spin–orbit coupling a gap in r²SCAN is usually too narrow, so it needn't be nearer the real one than the gap without."], "caution": "Some of these results are doubtful; see the notes after them.", "structure": {"cell": {"a": 7.578, "b": 11.487, "c": 5.459}, "sites": [["Ba", "4g", 0, 0.25, 0.4375], ["Hf", "4a", 0.25, 0, 0], ["F", "8m", 0, 0.0656, 0.1571], ["F", "16o", 0.1922, 0.1259, 0.7525]], "relaxed_in": "r²SCAN", "starting_structure": "a calculated one from the Materials Project"}, "values": {"formation_energy_with_its_atom_put_in_its_element_eV": 22.84, "element_as": "hcp Hf (space group P6_3/mmc)", "change_of_net_moment_muB": 0.0}, "ground_state": {"method": "r²SCAN", "program": "dft", "energy_above_hull_meV_per_atom": 9, "magnetic_order": "none"}, "notes_on_the_results": {"notes": ["Those differ slightly, which adds to the error of any difference between the runs, and can by itself fail a check.", "With no atom moved, it would take 27.53 eV in a run without spin, and perhaps far less with spin.", "Relaxing moves the nearest atoms: 8 F by between 0.45 Å inwards and 0.40 Å outwards. That counts only the distance from the site, and the whole move is up to 2.66 Å. The distances that shorten by 0.4 Å or more, to under 3.6 Å, are 1 Ba–F from 5.20 to 2.67 Å, 1 Ba–F from 4.26 to 2.80 Å, 1 Ba–F from 4.46 to 2.96 Å, 1 F–F from 2.74 to 1.50 Å, 1 F–F from 2.84 to 1.63 Å, 1 F–F from 3.02 to 1.77 Å and 17 more, which may include new bonds.", "The crystal's gap in r²SCAN is 8.05 eV, and the vacancy leaves 2.0 electrons in it, about 0.4 eV above the valence band, and 2.0 electrons in it, about 0.8 eV above the valence band, and 4.0 empty states in it, about 3.2 eV above the valence band. Further filled levels lie up to about 0.3 eV above the valence band.", "Many real oxides, nitrides and halides trap a hole on one or two anions beside a cation's vacancy, and a functional without exact exchange tends to spread it. So such a vacancy's empty levels may lie much deeper in the gap, and nothing here shows that it is a shallow acceptor.", "A learned potential (PET-OMat) gave DFT its first guess. It also pushed the atoms around this vacancy to look for other minima, and the lowest that it reached in that way led DFT to a higher form. Eight further starting structures for DFT had a new bond or two between the vacancy's anions, or one anion moved into the empty site. One of the first kind gave the lowest form. Also relaxed: the same site from a starting structure with bonded anions, 0.51 eV higher (its largest move is F's 1.58 Å, its shortest new contact is F–F at 1.44 Å and its highest filled level lies about 1.4 eV above the valence band); the same site from its first guess, 0.58 eV higher (its largest move is F's 0.76 Å, its shortest new contact is F–F at 1.40 Å and its highest filled level lies about 0.8 eV above the valence band); the same site from a starting structure with an anion in the empty site, 0.60 eV higher (its largest move is F's 1.31 Å, its shortest new contact is F–F at 1.44 Å and its highest filled level lies about 1.0 eV above the valence band); the same site from a pushed guess, 0.63 eV higher; the same site from a starting structure with bonded anions, 0.96 eV higher; the same site from a starting structure with bonded anions, 2.22 eV higher; the same site from a starting structure with bonded anions, 3.32 eV higher.", "The remaining notes are on the crystal's structure and ground state.", "The crystal lies 9 meV per atom above another structure of this formula, one built by analogy with a form of BaZrF₆, in space group P2_1/c."]}, "run_times": {"this_property": ["The learned potential PET-OMat, relaxations of a supercell with a vacancy (95 atoms, 1 defect position): 3.9 min on 16 vCPUs (AMD EPYC).", "r²SCAN relaxation in a fixed cell, 16 runs (6 k-points): from 79 s (96 atoms, 6 steps) to 11 min (95 atoms, spin-polarised, 25 steps) on 16 vCPUs (Intel Xeon), summing to 68 min.", "r²SCAN single point, 26 runs: from 49 s (95 atoms, 6 k-points) to 4.3 min (95 atoms, 6 k-points, spin-polarised) on 16 vCPUs (Intel Xeon), summing to 47 min.", "r²SCAN single point, 2 runs (16 atoms): 10 s (36 k-points) and 15 s (96 k-points) on 4 vCPUs (Intel Xeon).", "r²SCAN single point, 4 runs (95 atoms, 6 k-points, spin-polarised): 6.4 to 14 min each on 16 vCPUs (Intel Xeon), summing to 43 min.", "Together these used 43 vCPU-hours.", "Its runs, timed or not, include those on the perfect crystal, but not any shared ones behind its element's energy."]}}